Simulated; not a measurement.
{"formula": "TiRuSi", "space_group": "Pnma", "property": "Bader charges", "method": {"name": "r²SCAN, with Bader's analysis of the density", "program": "our DFT code", "known_error": "In our tests on over 100 crystals, our DFT code's and VASP's mean charges of an element differed by 0.01 e in the median, and by about 0.3 e at most, in perchlorates, where our DFT code's match a calculation with all the electrons."}, "notes": ["A Bader charge is not an oxidation state: in a salt it's usually smaller, and in an alloy it also counts how the atoms share the space.", "Our own script averages the atoms' charges, and gives any maximum of the density on a bond between two like atoms of a non-metal or metalloid to those atoms.", "Electrons between the atoms, as in an electride, count as an atom's unless the density has a maximum there.", "The remaining notes are on the crystal's structure and ground state.", "The crystal lies 55 meV per atom above another structure of this formula, a measured one (COD 1523929) in space group Ima2.", "A real form can lie above another if it is made at high pressure or temperature. DFT can also misrank two forms, as r²SCAN puts rutile above anatase, and hcp Co above bcc."], "values": {"mean_charges_e": {"Ti": 1.47, "Ru": -1.39, "Si": -0.09}, "mean_basin_volumes_Å3": {"Ti": 10.1, "Ru": 19.4, "Si": 13.8}}, "structure": {"cell": {"a": 6.122, "b": 3.973, "c": 7.114}, "sites": [["Ti", "4c", 0.0086, 0.25, 0.1922], ["Ru", "4c", 0.163, 0.25, 0.5559], ["Si", "4c", 0.2775, 0.25, 0.8796]], "relaxed_in": "r²SCAN", "starting_structure": "a calculated one from the Materials Project"}, "ground_state": {"method": "r²SCAN", "program": "our DFT code", "energy_above_hull_meV_per_atom": 55, "magnetic_order": "none"}, "run_times": {"this_property": ["Our DFT code, r²SCAN single point with Bader charges (12 atoms, 540 k-points): 24 s on 16 vCPUs (AMD EPYC)."]}}